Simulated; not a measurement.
{"material": "amorphous SiO₂/largely crystalline HfO₂ with an oxide layer of 50% B and 50% Sc", "family": "dipole layers between amorphous silica and largely crystalline hafnia", "design": {"dopant": "B", "codopant": "Sc", "share": 50}, "added_cations_1e14_per_cm2": {"B": 3.63, "Sc": 3.63}, "method": "Learned potentials made this structure. NEP89 quenched the two films, and PET-MAD relaxed them, and then, with every mass set to 25 u, melted the middle of the stack at 5000 K, held it at 3200 K for 4.5 ps, cooled it to 1400 K in 9 ps and then to 100 K, and relaxed it. r²SCAN at 500 eV (PAW, Γ point, dipole correction) then relaxed it for up to 12 steps, towards 0.12 eV/Å. Atoms tagged 0 stayed where the potentials put them, and those tagged 2 moved as one body. The undoped stacks' and crystalline oxides' values were calculated beforehand in the DFT code, with the same PAW files. A threshold shift is the vacuum step of a blank, which is the same stack with a layer of HfO₂, less this stack's.", "check_against_measurements": "This method missed its check: for six elements, differences between mean shifts were 0.32 V off, where 0.25 was allowed and predicting no change gives 0.44. That supports a large change's direction, and not its size. The other quantities are unchecked. No measured shift was compared for B. Measured with Sc alone, in other stacks: −0.05 V for a whole film of its oxide, with fixed charge taken out (Adachi et al., ECS Transactions 11(4), 157, 2007).", "limits": "There is no silicon channel, gate metal or fixed charge, and the layer was put at the interface by hand. The potentials have no explicit long-range electrostatics. PET-MAD's energies favour large dipoles more than r²SCAN's do, so it probably exaggerates differences between layers. The slab's free faces can set its gap. The melt's height is fixed by an assumed volume for each oxide, which the added thickness mostly repeats.", "note": "This is one small glass. Its step scatters from glass to glass by 0.6 to 1.2 V, depending on the layer, so only the mean of many is a prediction. A state's shares are as the DFT code divides it among the atoms, and another division would give other shares.", "zero_of_the_shifts": "The blank only adds HfO₂ to HfO₂, which should shift nothing, yet its vacuum step lies 0.26 ± 0.05 V from that of the stack with no layer, for an unknown cause. So the zero of these shifts is unsure by about that much, and those from the blank were mostly more negative than the measured ones. This layer's mean shift is negative from the blank and positive from the stack with no layer, so the calculation doesn't show which way it moves a threshold.", "threshold_shift_of_all_cells_V": {"mean": -0.208, "standard_error": 0.075, "cells": 126, "mean_from_the_stack_with_no_layer": 0.061}, "r2SCAN": {"vacuum_step_hafnia_less_silica_eV": -0.013, "slab_gap_eV": 3.829, "highest_filled_state_shares": {"O": 0.95, "Si": 0.0, "Hf": 0.05, "Sc": 0.0, "B": 0.0}, "lowest_empty_state_shares": {"O": 0.27, "Si": 0.0, "Hf": 0.17, "Sc": 0.54, "B": 0.01}, "threshold_shift_V": -0.534, "largest_force_left_eV_per_angstrom": 0.095, "dopants": {"B": {"effective_coordination_number": 2.97, "oxygen_bond_angstrom": 1.371, "share_of_its_oxygens_on_Si": 0.33, "share_of_its_oxygens_on_Hf": 0.67}, "Sc": {"effective_coordination_number": 4.99, "oxygen_bond_angstrom": 2.074, "share_of_its_oxygens_on_Si": 0.21, "share_of_its_oxygens_on_Hf": 0.89}}, "Si_O_Si_bridges": 43, "oxygens_on_one_Si": 10, "O_O_bonds": 0}, "structure_from_the_learned_potentials": {"cell_angstrom": [10.5, 10.5, 29.0], "elements": "O O Si Si O O O O O Si O O O Si Si Si O O Si O Si O O Si O Si O Si O O O O O O O Si Si O Si O Si Si Si O O O Si Si O Si O O O O Si O O Si O O O O O O Si O O O O O Si O Hf O O O O Hf Hf Hf O O O O O Hf O Hf O Hf O O O O Hf Hf O O Hf O O O Hf Hf Hf O O O O Hf O O Hf O O Hf Hf O O O O O O O O Hf O Hf O O O O Hf O O O Hf Hf O Hf O O Hf O O Sc O O O Sc B O O O O B B Sc O O Sc B O O", "tags": "01011100010100111110101100111011011000000010000101000001101110110101001122121222111121212111222212121112122211222112112212211112111212212221121211111111111111111111", "positions_angstrom": [[4.548, 9.423, 6.442], [9.842, 3.448, 9.539], [1.286, 8.733, 9.051], [0.458, 2.335, 9.971], [6.064, 8.689, 14.242], [3.842, 1.791, 11.228], [8.358, 1.677, 8.612], [8.595, 7.397, 7.906], [8.01, 4.345, 7.717], [3.987, 5.519, 10.14], [7.079, 8.586, 5.952], [0.018, 1.153, 10.981], [4.397, 6.359, 8.829], [4.321, 5.8, 7.332], [6.272, 10.044, 13.41], [3.653, 0.925, 12.6], [8.932, 8.694, 10.307], [0.488, 1.018, 14.98], [9.931, 4.344, 13.457], [0.946, 1.65, 8.594], [9.367, 7.398, 9.356], [2.76, 8.645, 8.364], [5.962, 1.548, 9.845], [4.101, 4.794, 13.897], [8.089, 6.135, 5.726], [7.242, 4.876, 6.373], [7.552, 9.812, 12.377], [4.535, 2.365, 9.887], [4.926, 10.41, 12.579], [6.336, 0.711, 5.47], [4.469, 6.465, 11.359], [2.401, 5.43, 10.481], [6.229, 2.314, 7.51], [8.492, 4.872, 12.755], [3.219, 4.184, 12.663], [0.662, 1.818, 6.984], [0.393, 9.435, 6.376], [3.767, 2.085, 8.444], [6.037, 2.273, 5.912], [2.039, 2.406, 6.408], [8.977, 3.139, 8.181], [6.831, 1.205, 8.51], [0.862, 10.42, 11.612], [0.237, 0.528, 6.077], [6.647, 10.227, 7.889], [4.456, 2.57, 5.771], [3.451, 2.866, 7.027], [8.862, 8.971, 11.94], [1.895, 8.942, 5.935], [1.956, 4.392, 11.645], [9.952, 2.892, 6.898], [6.951, 3.549, 5.4], [3.434, 4.455, 7.309], [9.718, 8.455, 5.783], [8.378, 7.651, 6.318], [4.65, 4.011, 10.072], [1.615, 3.068, 10.811], [3.227, 8.516, 6.79], [10.243, 9.637, 12.488], [0.623, 4.829, 12.471], [2.159, 0.256, 12.499], [3.613, 6.975, 6.462], [3.12, 5.752, 14.706], [6.778, 6.479, 11.564], [6.135, 9.835, 6.392], [8.96, 6.102, 10.286], [0.512, 7.299, 9.228], [8.925, 7.465, 12.598], [0.296, 9.447, 7.99], [5.799, 5.492, 6.766], [8.344, 6.207, 11.77], [1.436, 9.483, 10.437], [1.566, 0.108, 22.07], [5.4, 8.862, 21.591], [9.018, 8.883, 15.681], [0.197, 0.112, 23.543], [9.466, 7.176, 19.665], [9.403, 1.857, 23.17], [1.565, 7.108, 22.069], [9.403, 8.856, 23.173], [9.708, 2.739, 13.677], [9.329, 3.712, 19.642], [1.793, 1.814, 18.011], [0.822, 7.269, 15.738], [5.446, 7.111, 23.549], [1.483, 5.229, 15.726], [8.257, 0.107, 23.598], [2.603, 3.851, 18.421], [2.678, 1.858, 21.786], [10.38, 5.453, 19.449], [4.136, 0.238, 19.251], [2.843, 3.808, 16.454], [0.198, 7.111, 23.543], [8.257, 3.608, 23.597], [4.15, 8.856, 23.174], [6.814, 7.108, 22.075], [7.887, 7.436, 17.544], [0.15, 5.364, 21.586], [2.459, 10.253, 18.292], [7.926, 1.858, 21.786], [5.877, 9.18, 17.418], [9.25, 0.278, 19.542], [5.878, 2.101, 15.773], [1.565, 3.608, 22.069], [5.428, 8.967, 19.343], [8.257, 7.107, 23.6], [5.446, 0.11, 23.547], [7.926, 5.359, 21.786], [3.601, 1.654, 14.045], [5.515, 1.757, 19.428], [7.928, 8.857, 21.787], [5.446, 3.61, 23.549], [4.15, 5.357, 23.175], [1.157, 3.23, 14.846], [9.52, 2.257, 17.622], [4.15, 1.857, 23.176], [8.007, 3.426, 18.041], [3.484, 5.87, 18.888], [0.151, 8.862, 21.586], [5.4, 5.363, 21.592], [6.584, 0.688, 14.553], [0.197, 3.609, 23.541], [3.005, 3.609, 23.597], [6.164, 7.164, 19.912], [1.069, 5.204, 17.722], [10.456, 1.892, 19.33], [6.722, 3.489, 19.884], [6.815, 0.107, 22.075], [6.558, 0.049, 19.98], [1.318, 3.665, 19.945], [6.61, 1.932, 17.715], [3.005, 0.108, 23.598], [2.492, 1.776, 15.77], [0.15, 1.863, 21.584], [2.679, 8.858, 21.783], [1.291, 0.033, 19.941], [9.402, 5.358, 23.171], [6.814, 3.608, 22.075], [5.399, 1.863, 21.591], [7.039, 8.552, 15.974], [0.62, 9.196, 17.83], [3.004, 7.108, 23.596], [10.145, 9.069, 19.582], [2.678, 5.358, 21.784], [4.259, 1.604, 16.71], [0.549, 9.37, 15.831], [5.133, 3.805, 14.712], [8.962, 5.398, 17.655], [9.997, 5.176, 14.848], [5.417, 5.258, 19.541], [2.814, 7.048, 19.189], [7.434, 3.511, 15.898], [4.287, 3.396, 19.274], [3.369, 8.292, 18.884], [7.461, 6.599, 15.235], [7.75, 6.124, 17.802], [0.206, 2.251, 14.523], [9.381, 6.85, 16.023], [5.424, 5.68, 13.324], [6.667, 5.322, 17.941], [7.028, 4.873, 14.585], [5.565, 6.267, 12.094], [1.596, 6.994, 19.853], [2.36, 10.253, 16.26]]}, "structure_after_r2SCAN": {"cell_angstrom": [10.5, 10.5, 29.0], "elements": "O O Si Si O O O O O Si O O O Si Si Si O O Si O Si O O Si O Si O Si O O O O O O O Si Si O Si O Si Si Si O O O Si Si O Si O O O O Si O O Si O O O O O O Si O O O O O Si O Hf O O O O Hf Hf Hf O O O O O Hf O Hf O Hf O O O O Hf Hf O O Hf O O O Hf Hf Hf O O O O Hf O O Hf O O Hf Hf O O O O O O O O Hf O Hf O O O O Hf O O O Hf Hf O Hf O O Hf O O Sc O O O Sc B O O O O B B Sc O O Sc B O O", "tags": "01011100010100111110101100111011011000000010000101000001101110110101001122121222111121212111222212121112122211222112112212211112111212212221121211111111111111111111", "positions_angstrom": [[4.548, 9.423, 6.442], [9.84, 3.437, 9.538], [1.286, 8.733, 9.051], [0.438, 2.308, 9.978], [6.074, 8.533, 14.111], [3.838, 1.741, 11.19], [8.358, 1.677, 8.612], [8.595, 7.397, 7.906], [8.01, 4.345, 7.717], [3.996, 5.498, 10.134], [7.079, 8.586, 5.952], [-0.026, 1.111, 10.952], [4.397, 6.359, 8.829], [4.321, 5.8, 7.332], [6.229, 9.918, 13.324], [3.644, 0.854, 12.547], [8.926, 8.67, 10.269], [0.494, 0.934, 14.865], [9.952, 4.282, 13.384], [0.946, 1.65, 8.594], [9.371, 7.373, 9.348], [2.76, 8.645, 8.364], [5.974, 1.551, 9.841], [4.141, 4.707, 13.861], [8.089, 6.135, 5.726], [7.242, 4.876, 6.373], [7.51, 9.761, 12.278], [4.541, 2.354, 9.883], [4.875, 10.288, 12.503], [6.336, 0.711, 5.47], [4.452, 6.444, 11.362], [2.408, 5.368, 10.432], [6.229, 2.314, 7.51], [8.516, 4.804, 12.678], [3.25, 4.125, 12.613], [0.662, 1.818, 6.984], [0.393, 9.435, 6.376], [3.767, 2.085, 8.444], [6.037, 2.273, 5.912], [2.039, 2.406, 6.408], [8.977, 3.139, 8.181], [6.831, 1.205, 8.51], [0.825, 10.392, 11.606], [0.237, 0.528, 6.077], [6.647, 10.227, 7.889], [4.456, 2.57, 5.771], [3.451, 2.866, 7.027], [8.831, 8.922, 11.9], [1.895, 8.942, 5.935], [1.978, 4.349, 11.62], [9.952, 2.892, 6.898], [6.951, 3.549, 5.4], [3.434, 4.455, 7.309], [9.718, 8.455, 5.783], [8.378, 7.651, 6.318], [4.68, 3.997, 10.061], [1.605, 3.01, 10.823], [3.227, 8.516, 6.79], [10.211, 9.582, 12.455], [0.651, 4.82, 12.429], [2.127, 0.239, 12.471], [3.613, 6.975, 6.462], [3.18, 5.69, 14.656], [6.766, 6.367, 11.462], [6.135, 9.835, 6.392], [8.976, 6.06, 10.243], [0.512, 7.299, 9.228], [8.876, 7.414, 12.543], [0.296, 9.447, 7.99], [5.799, 5.492, 6.766], [8.331, 6.142, 11.718], [1.433, 9.478, 10.43], [1.676, -0.032, 21.941], [5.511, 8.722, 21.462], [9.054, 8.775, 15.593], [0.308, -0.028, 23.414], [9.548, 7.05, 19.521], [9.513, 1.718, 23.041], [1.675, 6.968, 21.94], [9.513, 8.717, 23.044], [9.754, 2.669, 13.545], [9.416, 3.563, 19.51], [1.847, 1.691, 17.876], [0.857, 7.17, 15.609], [5.556, 6.971, 23.42], [1.524, 5.135, 15.638], [8.368, -0.032, 23.469], [2.687, 3.736, 18.311], [2.788, 1.718, 21.657], [10.444, 5.317, 19.34], [4.217, 0.106, 19.134], [2.894, 3.711, 16.336], [0.308, 6.971, 23.414], [8.368, 3.469, 23.468], [4.26, 8.717, 23.045], [6.924, 6.968, 21.946], [7.898, 7.302, 17.42], [0.26, 5.224, 21.457], [2.557, 10.114, 18.157], [8.036, 1.719, 21.658], [5.922, 9.072, 17.294], [9.355, 0.127, 19.448], [5.914, 1.976, 15.698], [1.675, 3.468, 21.94], [5.516, 8.83, 19.228], [8.367, 6.968, 23.471], [5.556, -0.03, 23.418], [8.037, 5.219, 21.657], [3.64, 1.599, 13.968], [5.59, 1.617, 19.323], [8.038, 8.718, 21.658], [5.556, 3.47, 23.42], [4.26, 5.218, 23.046], [1.179, 3.147, 14.756], [9.569, 2.078, 17.505], [4.261, 1.717, 23.047], [8.087, 3.281, 17.92], [3.557, 5.736, 18.756], [0.261, 8.723, 21.457], [5.51, 5.223, 21.463], [6.56, 0.54, 14.473], [0.308, 3.47, 23.412], [3.115, 3.469, 23.468], [6.253, 7.02, 19.766], [1.124, 5.096, 17.612], [10.542, 1.747, 19.204], [6.814, 3.362, 19.748], [6.925, -0.033, 21.946], [6.643, -0.09, 19.842], [1.407, 3.53, 19.819], [6.666, 1.803, 17.6], [3.116, -0.032, 23.469], [2.509, 1.681, 15.696], [0.26, 1.723, 21.455], [2.789, 8.719, 21.654], [1.406, -0.109, 19.804], [9.512, 5.218, 23.042], [6.924, 3.469, 21.946], [5.509, 1.724, 21.462], [7.075, 8.435, 15.856], [0.711, 9.065, 17.696], [3.115, 6.968, 23.467], [10.256, 8.928, 19.467], [2.788, 5.219, 21.656], [4.284, 1.499, 16.62], [0.6, 9.262, 15.718], [5.166, 3.703, 14.655], [8.99, 5.27, 17.551], [10.011, 5.079, 14.785], [5.496, 5.117, 19.414], [2.893, 6.917, 19.045], [7.502, 3.361, 15.774], [4.365, 3.261, 19.148], [3.452, 8.155, 18.738], [7.528, 6.496, 15.118], [7.769, 5.985, 17.673], [0.234, 2.168, 14.411], [9.426, 6.755, 15.958], [5.465, 5.57, 13.26], [6.685, 5.178, 17.762], [7.056, 4.761, 14.528], [5.574, 6.194, 12.051], [1.683, 6.875, 19.723], [2.408, 10.149, 16.116]]}, "run_times": ["melt and quench of 2 cells with the learned potential PET-MAD, 64 runs (164 atoms): 2,344 to 6,112 s each on 4 vCPUs (AMD EPYC, Intel Xeon).", "r²SCAN relaxation, 128 runs (164 atoms): 100 to 1,274 s each on 16 vCPUs (AMD EPYC, Intel Xeon).", "HSE06 single point, 4 runs (164 atoms): 484 to 896 s each on 16 vCPUs (AMD EPYC, Intel Xeon)."]}